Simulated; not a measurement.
{"formula": "Pd6Pt3Cu", "space_group": "P2_1/m", "property": "orbital make-up of the electronic states", "method": {"name": "r²SCAN, with Löwdin's projections of the states", "program": "our DFT code", "known_error": "In our tests on 61 crystals, our DFT code and VASP agreed within 0.05 eV on a centre and 1 point on a share nine times in ten, but another choice of orbitals often changes a share by 10 to 60% of itself, and typically moves a centre by 0.1 eV, or by 0.3 for an early metal's d and 0.7 for a metal's p."}, "notes": ["Our DFT code projects the states on free atoms' orbitals, made orthogonal by Löwdin's method, and our own script averages over energy, so counts and shares are approximate.", "A shell's centre is the mean energy of the middle 80% of its filled states, over all its element's atoms, and its marks are the means around their 10% and 90% points. Its count includes its share of the bonds, so a formally empty shell has one too.", "Energies are from the Fermi level, and states are counted down to −12 eV. A shell may have gaps between its marks, so its centre is a mean and needn't be a level. Weight in a distant band can pull a mark far out, and the centre too.", "Densities of states are of both spins, and are converged to about 5%, except beside narrow peaks and in dips. Those at the Fermi level are averaged over about 0.1 eV, so beside a steep edge they take in its tail.", "The rest of the states lies in shells that aren't named, such as most elements' outer s, or in no orbital, as between the atoms. Most metals' empty p shells aren't projected on, so their neighbours' counts and shares take in part of that weight.", "These states are calculated without spin–orbit coupling, which would split Pt 5d."], "caution": "The crystal's structure or ground state is in some doubt; see the notes after the results.", "values": {"filled_shells": {"Pd 4d": {"electrons_per_atom": 9.3, "centre_eV": -2.69, "lower_mark_eV": -5.0, "upper_mark_eV": -0.5}, "Pt 5d": {"electrons_per_atom": 8.9, "centre_eV": -3.1, "lower_mark_eV": -5.4, "upper_mark_eV": -0.5}, "Cu 3d": {"electrons_per_atom": 9.8, "centre_eV": -2.0, "lower_mark_eV": -3.6, "upper_mark_eV": -0.7}}, "states_at_the_fermi_level_per_eV_per_atom": 1.4, "mean_states_per_eV_per_atom_in_ranges_from_the_fermi_level": {"−1.5 to 0 eV": 1.7, "−0.3 to 0 eV": 1.74, "0 to 0.3 eV": 1.06, "0 to 1.5 eV": 0.46}, "shares_at_the_fermi_level_percent": {"Pd 4d": 58, "Pt 5d": 34, "Cu 3d": 3, "the rest": 5}, "states_at_the_fermi_level_per_eV_per_atom_of_its_element": {"Pd 4d": 1.35, "Pt 5d": 1.6, "Cu 3d": 0.4}}, "structure": {"cell": {"a": 8.668, "b": 3.9, "c": 8.693, "beta": 90.35}, "sites": [["Pd", "2e", 0.048, 0.25, 0.3945], ["Pd", "2e", 0.1479, 0.25, 0.7011], ["Pd", "2e", 0.2385, 0.25, 0.9986], ["Pd", "2e", 0.4473, 0.25, 0.6004], ["Pd", "2e", 0.6575, 0.25, 0.1974], ["Pd", "2e", 0.858, 0.25, 0.8101], ["Pt", "2e", 0.3491, 0.25, 0.2972], ["Pt", "2e", 0.5498, 0.25, 0.9002], ["Pt", "2e", 0.7514, 0.25, 0.5043], ["Cu", "2e", 0.9513, 0.25, 0.0983]], "relaxed_in": "r²SCAN", "starting_structure": "a calculated one from the Alexandria database"}, "ground_state": {"method": "r²SCAN", "program": "our DFT code", "energy_above_hull_meV_per_atom": 21, "magnetic_order": "ferromagnetic", "kind_of_order_is_decided_in_this_method": false}, "notes_on_the_results": {"notes": ["Within 1.5 eV of the Fermi level the density of states, per eV and atom and averaged over about 0.1 eV, is highest (1.96) at the lower end of that range. Within 1.5 eV of the Fermi level it is lowest (0.25) at +1.05 eV.", "The remaining notes are on the crystal's structure and ground state.", "The magnetic order is undecided, since the lowest states are too close to rank with confidence. DFT often gives a metal weak moments that the real one lacks, so this one's may not be real."]}, "run_times": {"this_property": ["Our DFT code, r²SCAN single point with density of states, 2 runs (20 atoms, 1,088-point k-mesh for the density of states, spin-polarised): 13 min (144 k-points) and 31 min (504 k-points) on 16 vCPUs (Intel Xeon)."]}}